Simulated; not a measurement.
{"material": "amorphous Si₇₆Zr₂₄ oxynitride with 68% N", "family": "silicate glasses and oxynitrides", "design": {"base": "Si", "second": "Zr", "second_percent": 24, "third": null, "third_percent": 0, "fourth": null, "fourth_percent": 0, "nitrogen": 68}, "nominal_atomic_percent": {"N": 40.72, "O": 19.16, "Si": 30.49, "Zr": 9.63}, "method": "The learned potential PET-MAD-S 1.6 cooled 6 melts of about 101 atoms (starting temperature 3800 to 4200 K) at 85 to 92 K/ps, with its pressure corrected to DFT's, to 45% of their starting temperature, and then to 300 K in a few ps. r²SCAN+rVV10 then relaxed each glass's atoms and volume at 0 K. Springs kept the hot anions from pairing. So fast a quench leaves more disorder than a real glass has, and the composition may really crystallise or unmix. VASP then calculated the cells in r²SCAN+rVV10 at one k-point, without spin. A cell counts as relaxed if no force is over 0.15 eV/Å. A learned potential proposes how the ions follow a strain or a field, and directions in which it slides are pinned. That can leave one cell's modulus a fifth too high. The moduli are Voigt's averages, an upper bound. Neighbours are counted within 1.32 times the cation's usual distance to its three nearest anions, and their means are over the cations. The mean bond length averages each kind of bond's median. The formation energy is from the elements' crystals and molecules, whose runs had their own cutoff and k-meshes, with no correction. The electrons' responses are plain r²SCAN's. The spectrum is of independent electrons on a finer mesh, with the empty bands raised by HSE06's shift. Tauc's line is fitted where α is 30,000 to 200,000 per cm, and no gap is given where it ends well below the cells' lowest transitions. The index is at 633 nm, from ε∞ in a finite field, with that spectrum's dispersion.", "check_against_measurements": {"summary": "Against measurements on dense films and bulk glasses of oxides and oxynitrides, this method's mean error, and its root-mean-square error in a change, were: density 1% low and 5% (45 cases); Young's modulus 18% low and 21% (29 cases); index 1% high and 3% (34 cases); dielectric constant κ 3% low and 37% (76 cases); Tauc gap 13% low and 23% (31 cases, and 1 with no value). Over amorphous materials of all sorts, they were 1% high and 2% for 50 bond lengths, and 1% high and 13% for 53 coordination numbers. No formation energy or thermal conductivity was compared.", "properties": {"density": {"bar": "met", "least_change_taken_as_resolved": "12%"}, "Young's modulus": {"bar": "missed, with an error in a change of 21% (23% among films), against a bar of 11% and 64% for predicting no change", "least_change_taken_as_resolved": "26%"}, "refractive index": {"bar": "missed, with an error in a change of 4.1% among films, against a bar of 3.5% and 19% for predicting no change", "least_change_taken_as_resolved": "7%"}, "dielectric constant κ": {"bar": "missed, with an error in a change of 37% (45% among films), against a bar of 15% and 90% for predicting no change", "least_change_taken_as_resolved": "45%"}, "Tauc gap": {"bar": "missed, with an error in a change of 23%, against a bar of 9% and 39% for predicting no change", "least_change_taken_as_resolved": "26%"}, "mean bond length": {"bar": "missed, with an error in a change of 2.7% among films, against a bar of 2% and 22% for predicting no change", "least_change_taken_as_resolved": "4%"}, "mean coordination number": {"bar": "missed, with an error in a change of 13% (15% among films), against a bar of 10% and 69% for predicting no change", "least_change_taken_as_resolved": "17%"}}}, "density_g_per_cm3": {"mean": 3.617, "standard_error": 0.034, "cells": 6}, "youngs_modulus_gpa": {"mean": 168.925, "standard_error": 9.375, "cells": 6}, "refractive_index": {"mean": 2.093, "standard_error": 0.016, "cells": 4}, "static_dielectric_constant": {"mean": 11.636, "standard_error": 0.56, "cells": 4}, "tauc_gap_ev": {"mean": 3.588, "standard_error": 0.115, "cells": 4}, "mean_coordination": {"mean": 4.447, "standard_error": 0.046, "cells": 6}, "mean_bond_length_angstrom": {"mean": 1.86, "standard_error": 0.01, "cells": 6}, "formation_energy_ev_per_atom": {"mean": -1.756, "standard_error": 0.008, "cells": 6}, "reuss_lower_bound_on_youngs_modulus_gpa": 155.986, "neighbours": {"N": {"Si": {"number": 2.282, "median_distance_angstrom": 1.731}, "Zr": {"number": 0.927, "median_distance_angstrom": 2.194}}, "O": {"Si": {"number": 1.517, "median_distance_angstrom": 1.65}, "Zr": {"number": 0.974, "median_distance_angstrom": 2.16}}, "Si": {"N": {"number": 3.059, "median_distance_angstrom": 1.731}, "O": {"number": 0.951, "median_distance_angstrom": 1.65}}, "Zr": {"N": {"number": 3.898, "median_distance_angstrom": 2.194}, "O": {"number": 1.915, "median_distance_angstrom": 2.16}}}, "spectrum": {"note": "Near and below the gap it includes the defect states that so fast a quench leaves.", "photon_energy_ev": [2.6, 3.1, 3.6, 4.1, 4.6, 5.1, 5.6, 6.1, 6.6], "epsilon_2": [0.0, 0.015, 0.064, 0.23, 0.785, 1.414, 2.106, 2.682, 3.001]}, "notes_on_the_results": {"remarks": ["HSE06's highest filled and lowest empty levels at Γ, which may be a defect's, lie 3.24, 3.96, 2.82, 3.23 eV apart in the cells. It puts the six levels on each side of the gap 0.94 eV further apart, on average, than r²SCAN does.", "Tauc's line is fitted to the cells' mean r²SCAN spectrum of independent electrons, raised by that much, where α is 30,000 to 200,000 cm⁻¹. α first reaches 10,000 cm⁻¹ at 3.80 eV and 100,000 cm⁻¹ at 4.80 eV.", "The cells' own indices are 2.085, 2.051, 2.117, 2.119, and those cells' mean density is 3.596 g/cm³."]}, "run_times": ["melt and quench on the learned potential PET-MAD-S 1.6 (with VASP's single points, to correct its pressure), 6 runs (100 to 102 atoms): 6,027 to 6,650 s each on 4 vCPUs (AMD EPYC).", "r²SCAN+rVV10 relaxation in VASP, 6 runs (100 to 102 atoms): 252 to 966 s each on 16 vCPUs (AMD EPYC).", "r²SCAN response to a field in VASP, 4 runs (100 to 102 atoms): 755 to 1,667 s each on 16 vCPUs (AMD EPYC, Intel Xeon).", "r²SCAN+rVV10 force constants in VASP, 4 runs (100 to 102 atoms): 371 to 671 s each on 16 vCPUs (AMD EPYC).", "r²SCAN+rVV10 elastic constants in VASP, 6 runs (100 to 102 atoms): 619 to 1,012 s each on 16 vCPUs (AMD EPYC).", "HSE06 levels in VASP, 4 runs (100 to 102 atoms): 94 to 198 s each on 16 vCPUs (AMD EPYC, Intel Xeon).", "r²SCAN optical spectrum in VASP, 4 runs (100 to 102 atoms): 404 to 729 s each on 16 vCPUs (AMD EPYC)."]}